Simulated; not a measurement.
{"formula": "TaFeSi", "space_group": "Pnma", "property": "relaxed structure and formation energy", "method": {"name": "r²SCAN", "program": "dft", "known_error": "On magnetic metals in our tests, it missed measured formation enthalpies by 0.08 eV per atom and volumes by 2% on average. Its competing phases and elements may have used one too. Put on one zero, their energies agreed within 0.13 meV per atom in nine of ten, but about one magnetic run in fifty ended in another state."}, "notes": ["A learned potential took the relaxation's first steps, and DFT finished it. No distortion of lower symmetry was looked for, except any that an order of spins or orbitals brings, so the crystal may be unstable against one.", "The values with spin–orbit coupling rest on a further run, with no atom moved and the spins started along c. All the others leave it out.", "The hull is built from a list of measured and predicted phases of these elements, in the same method. Most of those were relaxed by a learned potential and then loosely by DFT, which in a few left the potential's cell as it was.", "In our tests the cohesive energies of 22 transition metals missed by 0.4 eV per atom on average, and a compound carries its elements' errors in proportion.", "The states at the Fermi level are averaged over about 0.1 eV.", "The formation energy is relative to bcc Ta, ferromagnetic bcc Fe and diamond Si.", "r²SCAN puts the magnetic metals Cr, Fe and Co too low in energy beside many of their compounds, so one that has been made can seem unstable, most of all where that element is among its competing phases. In our tests, the formation energies of CoSb, Co₂P, Zr₂Co, HfCo₂, FeGe, FeSi and Cr₃Si lay about 0.1 to 0.2 eV per atom above measured ones, but those of Pt's alloys with Cr or Fe (CrPt₃, FePt, FePt₃ and Fe₃Pt) lay about as far below.", "r²SCAN can give a metal moments that are too large, or that the real one lacks, and can choose the wrong order."], "caution": "Some of these results are doubtful; see the notes after them.", "structure": {"cell": {"a": 6.292, "b": 3.513, "c": 7.402}, "sites": [["Ta", "4c", 0.0329, 0.25, 0.1681], ["Fe", "4c", 0.1374, 0.25, 0.5639], ["Si", "4c", 0.2672, 0.25, 0.8697]], "relaxed_in": "r²SCAN", "before_relaxation": {"source": "a calculated one from the Materials Project", "space_group": "Pnma", "cell": {"a": 6.175, "b": 3.738, "c": 6.983}, "sites": [["Ta", "4c", 0.0158, 0.25, 0.1872], ["Fe", "4c", 0.1488, 0.25, 0.5646], ["Si", "4c", 0.2779, 0.25, 0.8848]]}}, "values": {"formation_energy_eV_per_atom": -0.527, "energy_above_hull_meV_per_atom": 0, "cohesive_energy_eV_per_atom": 6.29, "band_gap_eV": 0.0, "states_at_fermi_level_per_eV_per_atom": 0.57, "unenhanced_sommerfeld_coefficient_mJ_per_K2_per_mol_of_atoms": 1.34, "density_g_per_cm3": 10.75, "volume_Å3_per_atom": 13.63, "magnetic_order": "antiferromagnetic", "kind_of_order_is_decided_in_this_method": true, "net_moment_μB_per_formula_unit": 0.0, "formation_energy_with_spin_orbit_eV_per_atom": -0.528, "band_gap_with_spin_orbit_eV": 0.0, "states_at_fermi_level_with_spin_orbit_per_eV_per_atom": 0.56, "dimensions_of_bonding": 3, "is_polar": false, "nearest_neighbours_Å": {"Fe–Si": 2.35, "Ta–Si": 2.59}, "neighbours": {"Ta": "5 Si (2 at 2.59, 2 at 2.63 and 1 at 2.66 Å), 6 Fe at 2.83 to 3.02 Å and 4 Ta (2 at 3.07 and 2 at 3.37 Å)", "Fe": "4 Si (2 at 2.35, 1 at 2.38 and 1 at 2.41 Å), 2 Fe at 2.64 Å and 6 Ta at 2.83 to 3.02 Å [distorted cuboctahedron]", "Si": "4 Fe (2 at 2.35, 1 at 2.38 and 1 at 2.41 Å) and 5 Ta (2 at 2.59, 2 at 2.63 and 1 at 2.66 Å)"}, "shortest_distances_of_other_pairs_Å": {"Si–Si": 3.51}, "lowest_mixture_of_other_formulas": [{"formula": "Ta5Si3", "space_group": "I4/mcm", "share_of_atoms": 0.49, "formation_energy_eV_per_atom": -0.669, "structure_is_from": "the Materials Project"}, {"formula": "Fe3Si", "space_group": "Pm-3n", "share_of_atoms": 0.408, "formation_energy_eV_per_atom": -0.217, "structure_is_from": "our own calculations"}, {"formula": "Ta4Fe4Si7", "space_group": "I4/mmm", "share_of_atoms": 0.102, "formation_energy_eV_per_atom": -0.473, "structure_is_from": "the Materials Project"}], "energy_above_that_mixture_meV_per_atom": -63}, "notes_on_the_results": {"notes": ["The Fe₃Si in the mixture lies 15 meV per atom below a measured form, which is in space group Fm-3m (COD 9015475).", "Learned potentials relaxed some other structures of this formula and put them higher, and DFT didn't calculate them, so one may still be lower."]}, "run_times": {"relaxation_and_ground_state": ["r²SCAN single point, 3 runs (12 atoms): from 8 s (280 k-points, light settings) to 52 s (540 k-points, spin-polarised) on 4 vCPUs, summing to 82 s.", "r²SCAN single point, 32 runs (spin-polarised): from 7 s (12 atoms, 280 k-points, light settings) to 33 s (24 atoms, 189 k-points, light settings) on 16 vCPUs, summing to 7.5 min.", "r²SCAN relaxation (12 atoms, 240 k-points, spin-polarised, 5 steps): 51 s on 4 vCPUs (Intel Xeon 6975P-C).", "r²SCAN relaxation, 8 runs (spin-polarised): from 13 s (12 atoms, 240 k-points, 3 steps) to 51 s (24 atoms, 120 k-points, 10 steps) on 16 vCPUs (AMD EPYC), summing to 3.5 min.", "r²SCAN single point, 4 runs (spin-polarised, light settings): from 47 s (24 atoms, 160 k-points) to 2.9 min (12 atoms, 280 k-points) on 16 vCPUs, summing to 7.5 min.", "r²SCAN single point with band energies (12 atoms, 540 k-points, bands at 380 k-points, spin-polarised): 33 s on 16 vCPUs (AMD EPYC).", "r²SCAN single point with density of states (12 atoms, 108 k-points, 864-point k-mesh for the density of states, spin-polarised): 13 s on 16 vCPUs (AMD EPYC).", "r²SCAN+SOC single point with density of states (12 atoms, 108 k-points, 864-point k-mesh for the density of states): 2.0 min on 16 vCPUs (AMD EPYC).", "Together these used 5.8 vCPU-hours."]}}